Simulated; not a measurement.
{"film": "amorphous SiOCN with 11% H", "guest": "Ru", "charge": "0", "method": "Plane-wave PAW DFT in our DFT code, at Γ, in fixed periodic cells with one added atom of the guest. Many starts were proposed by a learned potential, and r²SCAN found every structure here, with a cutoff of 330 eV, coarse grids and a held total spin. Energies are single points at those structures, with a free spin and the program's search for lower electronic states, in r²SCAN, r²SCAN+rVV10 and PBEsol at 570 eV, and in HSE06 and DD-PBE0 at 510 eV. (The cutoffs are smooth, and the program's warnings quote their upper ends, 10% higher.) Another method may prefer another site, spin or path than r²SCAN's. DD-PBE0 is PBE0 with 1/ε∞ of exact exchange, here 0.36. A full shell with a wide gap was tested for a magnetic state only in r²SCAN. There is no spin–orbit coupling, and no thermal or zero-point term. A cell's highest filled and lowest empty Kohn–Sham levels are given where they lie at the guest, shifted for its images, which can put them outside the gap.", "cells": "The film is modelled by 5 periodic cells, with no surface, which were chosen from 12 for a low energy and a wide gap. Each was built from chosen groups, with no dangling bond, by Wooten, Winer and Weaire's bond switching on our own rough springs, at a chosen 2.25 g/cm³, so its chemistry is assumed, and a deposited film has more defects. The learned potential PET-MAD-S 1.6 then relaxed each, with or without a brief anneal, and kept whichever of 40 or more local disturbances lowered it, and r²SCAN+rVV10 relaxed it to zero stress. This record uses 3 of them.", "check_against_measurements": "This film and charge haven't been checked. In the method's main check, which it missed, singly charged ions' barriers in SiO₂ and As₂Se₃ were about a quarter too low. Six looser comparisons were from 56% too low to 31% too high, and four disputed or doubtful measurements were missed by factors of 2 to 9.", "known_errors": "Cells' barriers scatter by a median 21% of their mean. A missed chain leaves a barrier too high, and a missed site too low. Searched twice as hard from another seed, 11 barriers under 2.8 eV moved by a mean of 7% (37% at worst). Higher ones are usually too high: 11 moved by a mean of 12% (39% at worst), mostly downwards. The RPA, at r²SCAN's structures, differed from 113 full shells' barriers by a mean of 4%, and VASP's r²SCAN from 14 barriers by 1%. In cells four times as large, 9 barriers at charge +1 moved by a mean of 1.4%, and 3 other saddles weren't found again. Real films have rarer and deeper traps, and other defects, than a few small cells do.", "film_alone": {"atoms_in_a_cell": {"Si": 40, "O": 40, "N": 18, "C": 10, "H": 14}, "density_g_per_cm3": 2.35, "r²SCAN_permittivity_at_Γ_as_a_median_of_three_cells": {"static": 4.79, "optical": 2.75}, "gap_at_Γ_eV": {"r²SCAN": 4.75, "r²SCAN+rVV10": 4.66, "PBEsol": 4.15, "HSE06": 5.63, "DD-PBE0": 7.36}}, "definitions": "A cell's barrier is the highest top on the lowest chain of hops found that takes the guest from its lowest site to a site at least 10 Å away, and counts from the lowest site. The search, in r²SCAN, pulled the guest from the low sites in many directions, ran elastic bands between some of them, converged the saddles that mattered, and relaxed to both sides of each. The other methods were run only at the first site and r²SCAN's one or two highest tops, so they can miss their own highest. It's that atom's own barrier, with no field and no other defect. The charge is the whole cell's, and the barrier has no correction for its images. The film's strain energy is that of its atoms as they stand, with the guest taken away, over the untouched film. Its lasting change compares the last site with the first, each emptied and relaxed. Two of the film's atoms count as bonded up to 0.33 Å over their covalent radii's sum, unless both are Si, Ge, B or P and they share two or more N, O or C neighbours. A bond is listed as broken or made only if their distance also changes by over 0.5 Å, and a metal's contacts with metals, Si or Ge aren't listed.", "this_charge's_mean_energy_over_the_stablest_at_mid-gap_eV": {"r²SCAN": 0.0, "HSE06": 0.0}, "mean_barrier_eV": {"r²SCAN": 2.48, "r²SCAN+rVV10": 2.45, "PBEsol": 2.35, "HSE06": 2.38, "DD-PBE0": 2.39}, "methods_spread_percent_of_r²SCAN's": 5, "methods_agree_on_the_cells'_order": false, "rates": {"about": "log₁₀ of the rate a second of such a move, from each method's mean barrier, with an assumed prefactor of 10¹³ a second, no field, and the film and the charge unchanged. An error of 0.2 eV is 1.5 powers of ten at 400 °C.", "100 °C": {"r²SCAN": -20.5, "r²SCAN+rVV10": -20.1, "PBEsol": -18.7, "HSE06": -19.1, "DD-PBE0": -19.3, "r²SCAN's_slowest_and_fastest_cells": [-26.3, -9.0]}, "400 °C": {"r²SCAN": -5.6, "r²SCAN+rVV10": -5.3, "PBEsol": -4.6, "HSE06": -4.8, "DD-PBE0": -4.9, "r²SCAN's_slowest_and_fastest_cells": [-8.8, 0.8]}}, "by_cell": {"cell 1": {"search": "420 pulls and 33 bands met 123 sites and 30 converged saddles, in 14,478 force calls, of which the last 3,821 gained little or nothing.", "barrier_eV": {"r²SCAN": 1.63, "r²SCAN+rVV10": 1.64, "PBEsol": 1.77, "HSE06": 1.57, "DD-PBE0": 1.61}, "r²SCAN": {"lowest_site": {"film's_bonds_changed": {"broken": {"Si–C": 1}}, "neighbours_Å": "C 2.09, Si 2.26, N 2.45, O 2.62, O 2.69", "guest's_Bader_charge_e": 0.04, "guest's_Hirshfeld_moment_μB": 1.81, "highest_filled_level": {"over_the_film's_valence_edge_eV": 1.85, "share_on_the_guest": 0.8}, "lowest_empty_level": {"over_the_film's_valence_edge_eV": 3.55, "share_on_the_guest": 0.79}, "film's_strain_energy_eV": 3.08}, "highest_top": {"distance_from_the_lowest_site_Å": 3.5, "film's_bonds_changed_since_then": {"made": {"Si–C": 1}}, "neighbours_Å": "H 1.79, O 2.05, Si 2.37, Si 2.69, O 2.70", "guest's_Bader_charge_e": 0.19, "cell's_moment_μB": 2.0, "guest's_Hirshfeld_moment_μB": 1.81, "highest_filled_level": {"over_the_film's_valence_edge_eV": 1.64, "share_on_the_guest": 0.78}, "lowest_empty_level": {"over_the_film's_valence_edge_eV": 3.34, "share_on_the_guest": 0.73}, "film's_strain_energy_eV": 1.32}, "hops": [{"neighbours_at_the_top_Å": "O 2.09, H 2.15, O 2.30, Si 2.69", "neighbours_there_Å": "O 2.06, O 2.15, Si 2.37", "guest_moves_Å": 2.4, "film's_largest_move_Å": 2.0, "lesser_sites_passed": 1}, {"top_is": "a site with next to no barrier beside it", "neighbours_at_the_top_Å": "H 1.79, O 2.05, Si 2.37, Si 2.69, O 2.70", "neighbours_there_Å": "C 2.03, Si 2.27, O 2.54", "guest_moves_Å": 3.3, "film's_largest_move_Å": 1.2, "lesser_sites_passed": 3}, {"neighbours_there_Å": "C 2.05, Si 2.23, N 2.35, O 2.61", "guest_moves_Å": 2.1, "film's_largest_move_Å": 2.9, "lesser_sites_passed": 1}, {"top_is": "the highest point of a pull or a band, as no saddle converged", "neighbours_at_the_top_Å": "H 2.15, N 2.25, Si 2.25, Si 2.61, C 2.70", "neighbours_there_Å": "H 2.01, Si 2.35, N 2.45, N 2.60, O 2.65", "guest_moves_Å": 0.8, "film's_largest_move_Å": 1.3, "lesser_sites_passed": 1}, {"neighbours_at_the_top_Å": "Si 2.31, O 2.37, N 2.43, O 2.53", "neighbours_there_Å": "N 2.08, O 2.22, Si 2.33", "guest_moves_Å": 3.7, "film's_largest_move_Å": 0.6, "lesser_sites_passed": 1}], "film's_bonds_changed_at_the_end": {"made": {"Si–C": 1}}, "lasting_change_in_the_film_eV": 0.0}}, "cell 2": {"search": "10 paths that a learned potential proposed, 1004 pulls (248 of them drawing together atoms of the film that had lost a bond) and 39 bands met 329 sites and 90 converged saddles, in 35,567 force calls, of which the last 14,504 gained little or nothing.", "barrier_eV": {"r²SCAN": 2.91, "r²SCAN+rVV10": 2.91, "PBEsol": 2.93, "HSE06": 2.73, "DD-PBE0": 2.58}, "r²SCAN": {"lowest_site": {"guest's_Bader_charge_e": -0.45, "cell's_moment_μB": 0, "highest_filled_level": {"over_the_film's_valence_edge_eV": 0.8, "share_on_the_guest": 0.51}, "lowest_empty_level": {"over_the_film's_valence_edge_eV": 2.49, "share_on_the_guest": 0.4}, "film's_strain_energy_eV": 3.98, "atoms_within_3.6_Å_of_the_guest_xyz": "C -0.32 1.82 0.67; C -1.13 -1.82 -0.37; Si -0.12 0.61 2.12; Si -0.72 1.86 -1.22; Si 2.12 0.99 -0.06; N -1.07 0.35 -2.12; O 1.47 -1.68 -0.98; Si -2.19 -0.82 -1.45; Si 0.38 -2.81 -0.56; N 3.03 0.03 1.13; C 2.61 0.67 -1.89; N -3.30 0.04 -0.38; O 1.24 0.67 3.02; Si -1.99 -2.63 0.99; Si 2.80 -1.14 -1.83; Si 2.34 -0.49 2.63"}, "highest_top": {"distance_from_the_lowest_site_Å": 2.0, "film's_bonds_changed_since_then": {"made": {"Si–C": 1}}, "guest's_Bader_charge_e": -0.02, "cell's_moment_μB": 0.0, "guest's_Hirshfeld_moment_μB": 0.08, "highest_filled_level": {"over_the_film's_valence_edge_eV": 1.84, "share_on_the_guest": 0.46}, "lowest_empty_level": {"over_the_film's_valence_edge_eV": 2.93, "share_on_the_guest": 0.59}, "film's_strain_energy_eV": 2.98}, "hops": [{"top_eV": 2.91, "top_is": "the highest point of a pull or a band, as no saddle converged", "next_site_eV": 0.82, "neighbours_there_Å": "C 1.81, Si 2.23, Si 2.32, O 2.33, N 2.61", "guest_moves_Å": 3.5, "film's_largest_move_Å": 1.9, "lesser_sites_passed": 4}, {"top_eV": 2.65, "neighbours_at_the_top_Å": "H 1.55, C 2.10, O 2.10, N 2.36, O 2.57, N 2.70, Si 2.94", "next_site_eV": 1.48, "neighbours_there_Å": "H 1.55, O 2.18, C 2.24, Si 2.28, N 2.31, C 2.32, O 2.54", "guest_moves_Å": 1.9, "film's_largest_move_Å": 2.2, "lesser_sites_passed": 2}, {"top_eV": 2.55, "neighbours_at_the_top_Å": "H 1.68, H 1.97, O 2.15, N 2.23, Si 2.38", "next_site_eV": 1.52, "neighbours_there_Å": "H 1.57, C 1.83, Si 2.25, N 2.29, N 2.52, Si 2.56, O 2.70", "guest_moves_Å": 1.3, "film's_largest_move_Å": 1.9, "lesser_sites_passed": 4}, {"top_eV": 2.75, "neighbours_at_the_top_Å": "H 1.57, C 1.92, N 2.11", "next_site_eV": 1.73, "neighbours_there_Å": "H 1.55, C 1.81, H 2.10, Si 2.27, N 2.37", "guest_moves_Å": 2.1, "film's_largest_move_Å": 1.5, "lesser_sites_passed": 8}, {"top_eV": 2.79, "next_site_eV": 1.81, "neighbours_there_Å": "C 2.06, Si 2.21, N 2.21, H 2.28", "guest_moves_Å": 0.8, "film's_largest_move_Å": 2.9}, {"top_eV": 2.59, "neighbours_at_the_top_Å": "H 1.55, C 2.10, O 2.36, Si 2.41, N 2.67", "next_site_eV": 2.56, "neighbours_there_Å": "H 1.56, O 2.11, C 2.14, O 2.39, N 2.73", "guest_moves_Å": 4.4, "film's_largest_move_Å": 2.3, "lesser_sites_passed": 4}], "film's_bonds_changed_at_the_end": {"broken": {"C–H": 1}, "made": {"Si–C": 2}}, "lasting_change_in_the_film_eV": 0.0}}, "cell 3": {"search": "6 paths that a learned potential proposed, 443 pulls (62 of them drawing together atoms of the film that had lost a bond) and 11 bands met 193 sites and 46 converged saddles, in 16,712 force calls, of which the last 7,260 gained little or nothing.", "barrier_eV": {"r²SCAN": 2.89, "r²SCAN+rVV10": 2.79, "PBEsol": 2.36, "HSE06": 2.83, "DD-PBE0": 2.99}, "r²SCAN": {"lowest_site": {"film's_bonds_changed": {"broken": {"Si–C": 1, "C–H": 1}}, "neighbours_Å": "H 1.58, C 1.81, Si 2.26, O 2.36", "guest's_Bader_charge_e": -0.05, "cell's_moment_μB": 0, "highest_filled_level": {"over_the_film's_valence_edge_eV": 1.4}, "lowest_empty_level": {"over_the_film's_valence_edge_eV": 3.14, "share_on_the_guest": 0.45}, "film's_strain_energy_eV": 5.57}, "highest_top": {"distance_from_the_lowest_site_Å": 7.8, "film's_bonds_changed_since_then": {"made": {"Si–C": 1, "C–H": 1}}, "neighbours_Å": "H 1.71, N 2.11, O 2.19, O 2.25, Si 2.52", "guest's_Bader_charge_e": 0.35, "cell's_moment_μB": 0, "highest_filled_level": {"over_the_film's_valence_edge_eV": 1.82, "share_on_the_guest": 0.63}, "lowest_empty_level": {"over_the_film's_valence_edge_eV": 3.64, "share_on_the_guest": 0.54}, "film's_strain_energy_eV": 2.89}, "hops": [{"neighbours_at_the_top_Å": "N 2.21, Si 2.29, Si 2.42, N 2.43, O 2.58", "neighbours_there_Å": "H 1.58, C 1.82, Si 2.27, N 2.30, N 2.54", "guest_moves_Å": 4.9, "film's_largest_move_Å": 2.2, "lesser_sites_passed": 11}, {"neighbours_at_the_top_Å": "H 1.57, C 1.99, N 2.26, N 2.33, Si 2.62", "neighbours_there_Å": "H 1.52, O 2.14, C 2.23, N 2.34, N 2.38", "guest_moves_Å": 1.5, "film's_largest_move_Å": 1.2}, {"neighbours_at_the_top_Å": "H 1.58, O 2.01, N 2.12, Si 2.26, C 2.28", "neighbours_there_Å": "O 1.93, N 2.24, Si 2.26, O 2.37, N 2.55", "guest_moves_Å": 1.0, "film's_largest_move_Å": 3.7, "lesser_sites_passed": 2}, {"neighbours_at_the_top_Å": "O 2.01, N 2.10, N 2.41, Si 2.42, Si 2.46, N 2.63", "neighbours_there_Å": "N 1.98, Si 2.20, N 2.39, O 2.46, O 2.49", "guest_moves_Å": 1.9, "film's_largest_move_Å": 1.7, "lesser_sites_passed": 3}, {"neighbours_at_the_top_Å": "H 1.71, N 2.11, O 2.19, O 2.25, Si 2.52", "neighbours_there_Å": "H 1.55, N 2.05, N 2.16, O 2.22, O 2.27", "guest_moves_Å": 1.2, "film's_largest_move_Å": 2.5, "lesser_sites_passed": 1}, {"neighbours_at_the_top_Å": "H 1.55, H 1.85, N 1.99, H 2.13, O 2.66", "neighbours_there_Å": "H 1.56, H 1.88, N 1.89, H 2.03, O 2.54", "guest_moves_Å": 2.9, "film's_largest_move_Å": 2.2, "lesser_sites_passed": 2}], "film's_bonds_changed_at_the_end": {"broken": {"N–H": 1}, "made": {"Si–C": 1, "C–H": 1}}, "lasting_change_in_the_film_eV": 0.0}}}, "doubts": ["Some of these results are doubtful; see the notes after them."], "notes_on_the_results": {"doubts": ["The highest top in cell 2 is the highest point of a pull or a band, as no saddle converged, so it's rough.", "In cell 2 the single points put the barrier far from the search's own, so an electronic state probably differs.", "In cell 3 the single points put the barrier far from the search's own, so an electronic state probably differs.", "In the single step over the highest top in cell 3, one of the film's atoms moves 2.0 Å, and the guest only 0.4 Å. That may be what frees the guest, or a lower chain may avoid it."]}, "run_times": ["further relaxations at one charge, in r²SCAN at the searches' cutoff, in our DFT code, 3 runs (123 atoms): 127 to 186 s each on one H200.", "a stretch of the search for hops, in r²SCAN at the searches' cutoff, in our DFT code, 5 runs (123 atoms): 365 to 2,839 s each on one H200.", "bands that could complete a lower chain, in r²SCAN at the searches' cutoff, in our DFT code, 2 runs (123 atoms): 108 to 124 s each on one H100.", "a stretch of the search for hops, in r²SCAN at the searches' cutoff, in our DFT code, 2 runs (123 atoms): 2,574 to 2,862 s each on one H100.", "single points in r²SCAN, with the search for lower states, in our DFT code, 9 runs (122 to 123 atoms): 224 to 1,468 s each on 8 vCPUs (AMD EPYC, AMD EPYC 9755, Intel Xeon).", "single points in r²SCAN, then r²SCAN+rVV10, then PBEsol, with the search for lower states, in our DFT code, 9 runs (123 atoms): 187 to 1,422 s each on 8 vCPUs (AMD EPYC, AMD EPYC 9755, Intel Xeon, Intel Xeon 6975P-C, Intel Xeon Platinum 8488C).", "single points in HSE06, then DD-PBE0, with the search for lower states, in our DFT code, 5 runs (123 atoms): 35 to 57 s each on one H200.", "single points in HSE06, then DD-PBE0, with the search for lower states, in our DFT code, 4 runs (123 atoms): 35 to 103 s each on one H100.", "relaxations of the film with the guest taken out, in r²SCAN at the searches' cutoff, in our DFT code, 3 runs (122 atoms): 187 to 422 s each on 4 vCPUs (AMD EPYC, AMD EPYC 9755).", "searches for saddles and their ends with a learned potential, and not DFT, 4 runs (123 atoms): 562 to 759 s each on one shared H100.", "saddles from proposed paths, in r²SCAN at the searches' cutoff, in our DFT code, 2 runs (123 atoms): 245 to 304 s each on one H200."]}